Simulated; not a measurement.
{"formula": "GdB6", "space_group": "Pm-3m", "property": "relaxed structure and ground state", "method": {"name": "r²SCAN+D4", "program": "dft", "in_general": "The crystal is relaxed with density functional theory in a plane-wave PAW code, using r²SCAN+D4, with spin. That is r²SCAN, a meta-GGA functional, with the D4 correction for dispersion forces. DFT starts from a learned potential's guess (PET-MAD or PET-OMat) where that lies near the starting structure, and from the starting structure too where the guess goes far. A few collinear magnetic orders are tried wherever a moment survives, and the relaxation keeps the starting symmetry unless such an order lowers it. All this is at 0 K, for perfectly ordered crystals, without zero-point energy, spin–orbit coupling or a Hubbard U. D4 adds an attraction between pairs of atoms, whose strength goes by their elements, their numbers of neighbours and their estimated charges, and a term for triples. For many elements the pairs' strength can change abruptly with the number of neighbours, which put steps of up to 40 meV per atom in the energies of their measured crystals as we scaled the cells. Such steps turned up with Be, Na, Mg, K, Ca, Cr, Mn, Fe, Co, Ni, Rb, Sr, Tc, Ru, Pd, In, Sn, Cs, Ba, Eu, Re, Os, Tl and Pb, though seldom with some of them. Smaller ones, of up to about 7 meV per atom, also turned up with some of the other elements, most often Mo and W."}, "structure": {"cell": {"a": 4.088}, "sites": [["Gd", "1a", 0, 0, 0], ["B", "6f", 0.1989, 0.5, 0.5]], "relaxed_in": "r²SCAN+D4", "starting_structure": "a measured one from the Crystallography Open Database", "before_relaxation": {"space_group": "Pm-3m", "cell": {"a": 4.112}, "sites": [["Gd", "1a", 0, 0, 0], ["B", "6f", 0.207, 0.5, 0.5]]}}, "values": {"volume_Å3_per_atom": 9.76, "density_g_per_cm3": 5.4, "formation_energy_eV_per_atom": -0.505, "band_gap_eV": 0.0, "magnetic_order": "antiferromagnetic", "net_spin_moment_μB_per_formula_unit": 0.0, "largest_atomic_spin_moment_μB": 6.97}, "measured": ["Measured at an unlisted temperature: a = 4.112 Å (Comptes Rendus Hebdomadaires des Seances de l'Academie des Sciences 234, 2621, 1952; COD 1009053). The relaxed volume is 1.7% smaller. In the measured cell, the relaxed fractional coordinates put every atom within 0.04 Å of its measured place."], "notes_on_the_results": {"notes": ["Relaxed GdB₆: space group Pm-3m, 7 atoms in the primitive cell, 9.76 Å³ per atom, 5.40 g/cm³", "Neighbours: Gd has 24 B at 3.00 Å. B has 5 B (1 at 1.63 and 4 at 1.74 Å) and 4 Gd at 3.00 Å.", "Formation energy: −0.505 eV per atom, from ferromagnetic hcp Gd (space group P6_3/mmc) and α-rhombohedral B (space group R-3m).", "Magnetism: antiferromagnetic, with no net moment. Spins are opposed in 2/3 of the Gd–Gd pairs at 4.09 Å and in 2/3 at 5.78 Å. The spins form alternating (110) layers, 2.9 Å apart. The moments within atomic spheres, whose radii are about 0.4 of each atom's shortest bond and so grow with it, are Gd ±6.97 μB.", "This is the lowest state found from four collinear starts. On the structure relaxed from parallel spins, rougher runs with fewer k-points give the states these energies in meV per Gd, by the share of Gd–Gd pairs that are opposed: this order (2/3 at 4.09 Å), −14.9; all at 4.09 Å, −0.2; parallel, 0; 1/3 at 4.09 Å, +2.3. With the full k-points, and relaxed only where that promised a gain, this state lies 14.5 meV per Gd below parallel spins. This order promised next to none, so its structure is the one to which the parallel start relaxed.", "Band gap (r²SCAN+D4): none, so it is a metal. The density of states at the Fermi level, averaged over about 0.1 eV, is 0.15 per eV per atom."]}, "run_times": {"this_calculation": ["r²SCAN+D4 single point, 7 runs (spin-polarised): from 3 s (7 atoms, 128 k-points) to 26 s (14 atoms, 250 k-points, light settings) on 4 vCPUs, summing to 96 s.", "r²SCAN+D4 single point (14 atoms, 686 k-points, spin-polarised): 12 s on 16 vCPUs (AMD EPYC).", "r²SCAN+D4 relaxation (7 atoms, 9×9×9 k-mesh, spin-polarised, 4 steps): 12 s on 4 vCPUs (AMD EPYC).", "r²SCAN+D4 single point with band energies (14 atoms, 686 k-points, bands at 163 k-points, spin-polarised): 27 s on 16 vCPUs (AMD EPYC).", "Together these used 18 vCPU-minutes."]}}